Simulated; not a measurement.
{"step": "AlH3(N(CH3)3)* → AlH2(N(CH3)3)* + H*", "face": "Co(0001)", "about": "Part of a network of reactions for the thermal atomic layer deposition of Co on itself. The slab was cut from the crystal at rev-vdW-DF2's lattice (a = 2.478, c = 4.003 Å), and is 6.0 Å thick, with its lowest 50% of atoms held. It's a magnet in rev-vdW-DF2, with up to 1.7 μB on an atom, and the learned potentials that proposed its structures take no spin. In rev-vdW-DF2's tests of this slab with Cl, CO and an adatom, a finer k-mesh than the energies' moved an energy of adsorption by up to 0.02 eV (1.2%), a wider cell (where the site was the same) by 0.01 eV (0.7%), and more held layers by 0.02 eV (0.9%), where the percentages are of those energies' mean size. r²SCAN+rVV10 makes the clean slab a stronger magnet than rev-vdW-DF2 does (1.80 μB an atom against 1.67), and can stand apart on it: counted from CH₄ and H₂, it puts a C atom 0.67 eV higher, against at most 0.13 on the pure metals without spin.", "method": "Plane-wave PAW DFT in our DFT code. rev-vdW-DF2 made the structures and vibrations, from starts that learned potentials proposed, and r²SCAN+rVV10, optB88-vdW and RPBE are single points on those structures. optB88-vdW is close kin to rev-vdW-DF2, so their agreement shows little, and RPBE has no dispersion, so it binds large fragments too weakly. A star marks what is adsorbed. Each fragment is alone in its cell on a clean face, where a film that grows is crowded and rough. Energies are electronic, with no zero-point energy unless they say so. The slab is Co64, with its lowest 32 atoms held, in a cell of 0.85 nm² by 25 Å, with a dipole correction. Its k-mesh is 2×2 shifted for structures and 3×3 shifted for energies, which are extrapolated from a Gaussian smearing of 0.2 eV. Each energy had a search for lower electronic states. rev-vdW-DF2's also tested for a magnet, and the other methods have spin only where it found one. Wavenumbers are with the slab held still, so by the reduced mass the stretch of a bond to one of its atoms is too low, by up to about half where that atom is much the lighter. Reactants and products are each at their lowest found, and apart, from runs that aren't among those timed here. For a metal complex that any cycle doses, a whole silane, H2, O2, O3 and N2O, that is only among the forms in which it lands from the gas. Free molecules and solids were relaxed in rev-vdW-DF2 too, in cells and meshes of their own, and each method has one cutoff for them and the slab. Atoms count as bonded within 1.22 times the sum of their covalent radii plus 0.1 Å, and hollows of different stacking aren't told apart.", "search": "The learned potential PET-MAD began 18 scans and 40 guesses with the bonds half made, and refined the lowest, which it also tried at 24 other places. Another learned potential climbed from 32 copies of the lowest tops. DFT tried 3 of the lowest paths, and a lower one may exist. Moves between sites and conformers are taken to be faster than the step. One calculator jumped between all these structures, which is the likely cause of any warning on its trajectory's energy.", "known_errors": ["Against 15 barriers of small molecules on Ru, Rh, Ir and NiAl, derived from measurements (three are those of functionals that match molecular beams, one of them RPBE), the mean absolute error was 0.41 eV (46% of the mean size) in rev-vdW-DF2, 0.50 (55%) in r²SCAN+rVV10, 0.35 (39%) in optB88-vdW and 0.16 (18%) in RPBE. On average rev-vdW-DF2 put the 7 from the gas 0.56 eV (77%) too low, the 5 splittings on the surface 0.29 eV (31%) too low and the 3 recombinations 0.28 eV (22%) too high. In rev-vdW-DF2, 29 differences between them of over 0.2 eV (0.87 on average) were 58% off, and 86% had the right sign. So rev-vdW-DF2 missed our pass mark (0.2 eV and 25%, with differences under 50% off and 85% right in sign). RPBE met it. Trends between faces are barely tested. No measured case had a halogen, a precursor or a large ligand, or was on Mo or a silicide.", "In all 26 whole reactions that were checked against tabulated enthalpies (of metal halides, carbonyls and RuO₄), all four methods put the way from the gaseous precursor to the film too far uphill, by a mean 1.6 to 1.9 eV a molecule (47% to 57% of the mean size). Their spread doesn't show this error, and how it's shared among the steps is unknown.", "A random 162 steps were searched again on PET-MAD alone, about three times as hard and from another seed. In rev-vdW-DF2 its top was over 0.1 eV lower (about 14% of a typical barrier) in 24, and that much higher in 11. Only 10 of the lower ones were converged saddles that lead to the products, and those were at most 0.5 eV lower.", "As a test of the program alone, VASP made r²SCAN+rVV10 single points on the same structures for 1099 steps of smaller fragments without spin. Its barriers differed from our DFT code's by a mean 0.004 eV (0.6% of their mean size), and by at most 0.03."], "outcome": "The top is a saddle that was converged on DFT's forces, with a negative curvature along its mode. DFT relaxations from its two sides gave the structures before and after it. Those could stop at 0.05 eV/Å, so either may be a shelf and no true minimum.", "top_above_the_reactants_eV": {"rev-vdW-DF2": 0.04, "r²SCAN+rVV10": 0.07, "optB88-vdW": 0.06, "RPBE": 0.06, "range": "0.03 eV, of values near zero (0.03 eV without RPBE)"}, "top_above_the_free_molecule_eV": {"rev-vdW-DF2": -2.86, "r²SCAN+rVV10": -2.98, "optB88-vdW": -2.69, "RPBE": -1.63, "range": "1.35 eV, 53% of their mean size (0.29 eV without RPBE)", "signs": "agree"}, "reaction_energy_eV": {"rev-vdW-DF2": -0.14, "r²SCAN+rVV10": -0.16, "optB88-vdW": -0.11, "RPBE": -0.14, "range": "0.05 eV, 36% of their mean size (0.05 eV without RPBE)", "signs": "agree"}, "rates": {"about": "By transition-state theory, at kT/h over the highest in free energy of the top and the two sides, with no tunnelling, diffusion or count of equivalent paths. Where two fragments meet, a constant is per site, and is to be multiplied by both coverages. The adsorbate's atoms vibrate harmonically on a rigid slab, with imaginary modes and those under 50 cm⁻¹ raised to that, which understates the entropy of what is loosely bound.", "°C": [200, 300, 400], "forward": "In every method its free energy only falls, so it's at the theory's ceiling of kT/h, about 1e13 per s.", "backward": {"rev-vdW-DF2_zero_point_change_to_the_top_eV": -0.06, "rev-vdW-DF2_prefactor_over_the_top_at_300_°C_per_s": "2.6e+13", "log10_rate_constant_per_s": {"rev-vdW-DF2": [11.6, 12.0, 12.2], "r²SCAN+rVV10": [11.4, 11.8, 12.1], "optB88-vdW": [11.8, 12.1, 12.4], "RPBE": [11.6, 11.9, 12.2], "range": [0.4, 0.3, 0.3], "range_without_RPBE": [0.4, 0.3, 0.3]}}, "from_the_gas": {"about": "Of an ideal gas that is trapped at every collision, and then either leaves or takes this step, on 15 sites a nm².", "collisions_per_site_and_s_at_10_Pa": [8600.0, 7800.0, 7200.0], "log10_chance_per_collision": {"rev-vdW-DF2": [0.0, 0.0, 0.0], "r²SCAN+rVV10": [0.0, 0.0, 0.0], "optB88-vdW": [0.0, 0.0, 0.0], "RPBE": [0.0, 0.0, 0.0], "range": [0.0, 0.0, 0.0], "range_without_RPBE": [0.0, 0.0, 0.0]}}}, "in_rev-vdW-DF2": {"apart": {"AlH3(N(CH3)3)*": "Al to 3 Co; H to 1 Co (×3)", "AlH2(N(CH3)3)*": "Al to 3 Co; H to 1 Co (×2)", "H*": "H to 3 Co"}, "along_the_path": {"before": {"eV_against_the_top_on_the_structures_mesh": -0.04, "parting_Al1–H15_Å": 1.83, "bonded": "Al to 3 Co; H to 1 Co (×3)"}, "top": {"eV_against_the_top_on_the_structures_mesh": 0.0, "parting_Al1–H15_Å": 2.18, "bonded": "Al to 3 Co; H to 1 Co (×3)"}, "after": {"eV_against_the_top_on_the_structures_mesh": -0.13, "parting_Al1–H15_Å": 2.89, "bonded": "Al to 3 Co; H to 3 Co; H to 1 Co (×2)"}}, "at_the_top": {"bonds_to_the_slab_Å": {"Al1–Co(s)": [2.26, 2.31, 2.31], "H15–Co(s)": [1.56], "H16–Co(s)": [1.61], "H17–Co(s)": [1.61]}, "own_bonds_Å": {"Al1–N6": 2.0, "C2–N6": 1.49, "N6–C7": 1.49, "N6–C11": 1.49, "Al1–H16": 1.82, "Al1–H17": 1.82}, "bader_charge_e": 0.7, "bader_charges_e": {"Al1": 2.09, "C2": 0.27, "N6": -1.15, "C7": 0.27, "C11": 0.28}, "work_function_eV": {"clean": 5.21, "with_it": 2.5}, "d_band_centre_of_the_bonded_atoms_when_clean_eV": -1.39, "moment_of_the_cell_μB": {"clean": 106.89, "with_it": 104.91}, "largest_move_of_a_slab_atom_Å": 0.12, "wavenumbers_cm-1": "453i 41 56 57 113 149 156 169 232 268 273 283 287 359 373 404 409 411 548 799 898 902 976 979 1036 1085 1085 1224 1226 1227 1392 1393 1424 1433 1433 1434 1442 1452 1459 1464 1471 1651 2928 2928 2933 3013 3013 3014 3039 3040 3042", "structure_Å": "Al1 0.00 0.00 1.73; C2 -1.20 1.10 4.07; H3 -1.19 2.06 3.53; H4 -2.10 0.55 3.76; H5 -1.22 1.28 5.16; N6 0.01 0.32 3.70; C7 1.24 1.08 4.06; H8 1.27 1.26 5.15; H9 2.13 0.51 3.75; H10 1.24 2.04 3.52; C11 0.01 -0.99 4.40; H12 0.01 -0.84 5.49; H13 0.89 -1.56 4.10; H14 -0.89 -1.55 4.11; H15 0.05 2.15 1.36; H16 -1.49 -1.04 1.66; H17 1.49 -1.03 1.65; Co(s) 1.32 -0.88 0.05; Co(s) 0.00 1.43 -0.02; Co(s) -1.33 -0.88 0.06"}}, "doubts": ["Some of these results are doubtful; see the notes after them."], "notes_on_the_results": {"doubts": ["On PET-MAD the molecule broke as it landed in 80 of 112 tries, so it probably also has a faster way to split than this one."]}, "run_times": ["a search for a fragment's poses with the learned potential PET-MAD (81 atoms): 1,495 s on 16 vCPUs (AMD EPYC).", "a search for a step's saddles with the learned potential PET-MAD (81 atoms): 807 s on 16 vCPUs (AMD EPYC).", "rev-vdW-DF2 search for a saddle and its ends in our DFT code, with the learned potential PET-MAD choosing the steps, 2 runs (81 atoms): 758 to 1,072 s each on 16 vCPUs (AMD EPYC).", "rev-vdW-DF2 relaxation of a slab in our DFT code (64 atoms): 82 s on 16 vCPUs (Intel Xeon).", "rev-vdW-DF2 single point on a slab in our DFT code, with a search for lower electronic states, 3 runs (64 to 81 atoms): 125 to 431 s each on 16 vCPUs (AMD EPYC, Intel Xeon).", "r²SCAN+rVV10 single point on a slab in our DFT code, with a search for lower electronic states, 2 runs (64 to 81 atoms): 301 to 317 s each on 16 vCPUs (AMD EPYC).", "optB88-vdW single point on a slab in our DFT code, with a search for lower electronic states, 2 runs (64 to 81 atoms): 136 to 235 s each on 16 vCPUs (AMD EPYC, Intel Xeon).", "RPBE single point on a slab in our DFT code, with a search for lower electronic states, 2 runs (64 to 81 atoms): 103 to 162 s each on 16 vCPUs (AMD EPYC).", "searches for saddles and their ends with a learned potential, and not DFT (81 atoms): 22 s on one shared H100.", "rev-vdW-DF2 force constants of an adsorbate by finite differences in our DFT code, 3 runs (81 atoms): 652 to 1,055 s each on 16 vCPUs (AMD EPYC)."]}